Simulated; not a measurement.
{"formula": "PdRh2Te6", "space_group": "P-31m", "property": "orbital make-up of the electronic states", "method": {"name": "r²SCAN+rVV10, with Löwdin's projections of the states", "program": "our DFT code", "known_error": "In our tests on 61 crystals, our DFT code and VASP agreed within 0.05 eV on a centre and 1 point on a share nine times in ten, but another choice of orbitals often changes a share by 10 to 60% of itself, and typically moves a centre by 0.1 eV, or by 0.3 for an early metal's d and 0.7 for a metal's p."}, "notes": ["Our DFT code projects the states on free atoms' orbitals, made orthogonal by Löwdin's method, and our own script averages over energy, so counts and shares are approximate.", "A shell's centre is the mean energy of the middle 80% of its filled states, over all its element's atoms, and its marks are the means around their 10% and 90% points. Its count includes its share of the bonds, so a formally empty shell has one too.", "Energies are from the Fermi level, and states are counted down to −12 eV, or −17 for Te 5s and Te 5p. A shell may have gaps between its marks, so its centre is a mean and needn't be a level. Weight in a distant band can pull a mark far out, and the centre too.", "Densities of states are of both spins, and are converged to about 5%, except beside narrow peaks and in dips. Those at the Fermi level are averaged over about 0.1 eV, so beside a steep edge they take in its tail.", "The rest of the states lies in shells that aren't named, such as most elements' outer s, or in no orbital, as between the atoms. Most metals' empty p shells aren't projected on, so their neighbours' counts and shares take in part of that weight.", "These states are calculated without spin–orbit coupling, which would split Te 5p."], "values": {"filled_shells": {"Pd 4d": {"electrons_per_atom": 9.2, "centre_eV": -3.65, "lower_mark_eV": -5.2, "upper_mark_eV": -2.1}, "Rh 4d": {"electrons_per_atom": 8.3, "centre_eV": -2.67, "lower_mark_eV": -4.9, "upper_mark_eV": -1.1}, "Te 5s": {"electrons_per_atom": 1.8, "centre_eV": -11.53, "lower_mark_eV": -12.7, "upper_mark_eV": -7.1}, "Te 5p": {"electrons_per_atom": 4.1, "centre_eV": -3.28, "lower_mark_eV": -5.6, "upper_mark_eV": -0.7}}, "states_at_the_fermi_level_per_eV_per_atom": 0.4, "mean_states_per_eV_per_atom_in_ranges_from_the_fermi_level": {"−1.5 to 0 eV": 0.72, "−0.3 to 0 eV": 0.48, "0 to 0.3 eV": 0.33, "0 to 1.5 eV": 0.37}, "shares_at_the_fermi_level_percent": {"Te 5p": 74, "Rh 4d": 16, "Pd 4d": 4, "Te 5s": 2, "the rest": 4}, "states_at_the_fermi_level_per_eV_per_atom_of_its_element": {"Pd 4d": 0.13, "Rh 4d": 0.28, "Te 5s": 0.015, "Te 5p": 0.45}}, "structure": {"cell": {"a": 6.895, "c": 5.283}, "sites": [["Pd", "1a", 0, 0, 0], ["Rh", "2c", "1/3", "2/3", 0], ["Te", "6k", 0.3404, 0, 0.2558]], "relaxed_in": "r²SCAN+rVV10", "starting_structure": "a calculated one from the Alexandria database"}, "ground_state": {"method": "r²SCAN+rVV10", "program": "our DFT code", "energy_above_hull_meV_per_atom": 9, "magnetic_order": "none"}, "notes_on_the_results": {"notes": ["Within 1.5 eV of the Fermi level the density of states, per eV and atom and averaged over about 0.1 eV, is highest (1.14) at the lower end of that range. Within 1.5 eV of the Fermi level it is lowest (0.28) at +0.75 eV."]}, "run_times": {"this_property": ["Our DFT code, r²SCAN+rVV10 single point with density of states (9 atoms, 252 k-points, 1,573-point k-mesh for the density of states): 19 s on 16 vCPUs (AMD EPYC)."]}}